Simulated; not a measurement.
{"formula": "ScAs", "space_group": "Fm-3m", "property": "Bader charges", "method": {"name": "r²SCAN, with Bader's analysis of the density", "program": "our DFT code", "known_error": "In our tests on over 100 crystals, our DFT code's and VASP's mean charges of an element differed by 0.01 e in the median, and by about 0.3 e at most, in perchlorates, where our DFT code's match a calculation with all the electrons."}, "notes": ["A Bader charge is not an oxidation state: in a salt it's usually smaller, and in an alloy it also counts how the atoms share the space.", "Our own script averages the atoms' charges, and gives any maximum of the density on a bond between two like atoms of a non-metal or metalloid to those atoms.", "Electrons between the atoms, as in an electride, count as an atom's unless the density has a maximum there."], "values": {"mean_charges_e": {"Sc": 1.68, "As": -1.68}, "mean_basin_volumes_Å3": {"Sc": 11.1, "As": 30.0}}, "structure": {"cell": {"a": 5.475}, "sites": [["Sc", "4a", 0, 0, 0], ["As", "4b", 0.5, 0.5, 0.5]], "relaxed_in": "r²SCAN", "starting_structure": "a measured one from the Crystallography Open Database"}, "ground_state": {"method": "r²SCAN", "program": "our DFT code", "energy_above_hull_meV_per_atom": 0, "magnetic_order": "none"}, "run_times": {"this_property": ["Our DFT code, r²SCAN single point with Bader charges (2 atoms, 17×17×17 k-mesh): 6 s on 4 vCPUs (Intel Xeon)."]}}